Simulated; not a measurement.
{"formula": "BaSbTeO6", "space_group": "P312", "property": "plasma frequency and Fermi velocity", "method": {"name": "r²SCAN", "program": "The DFT code and BoltzTraP2 26.3.1", "known_error": "In our tests on 28 metals, its plasma frequencies missed the measured ones by 13% in the median and were mostly too high, most of all in the magnets Fe and FeSn, at 1.7 and 2.6 times the measured."}, "notes": ["BoltzTraP2 interpolated the bands from 465 irreducible k-points. The sums over the Fermi surface are at 300 K, without spin–orbit coupling. The plasma frequency is Drude's, unscreened. All electrons are taken to have one mean free path λ, which isn't calculated. Correlations that make electrons heavier are left out.", "These are the figures of the magnetic order that is given, and can change much with that order.", "The remaining notes are on the crystal's structure and ground state.", "Without a U, r²SCAN can turn an insulating oxide or halide with moments into a metal.", "r²SCAN can give a metal moments that are too large, or that the real one lacks, and can choose the wrong order.", "By the formula's charges, its Sb or Te has a partly filled s shell, so in the real crystal those ions may split into two valences, and have no moments. In our tests the lowest forms of BaBiO₃, SrBiO₃ and BiO₂ had two Bi sites and no moments."], "caution": "The crystal's structure or ground state is in some doubt; see the notes after the results.", "structure": {"cell": {"a": 5.444, "c": 5.76}, "sites": [["Ba", "1a", 0, 0, 0], ["Sb", "1d", "1/3", "2/3", 0.5], ["Te", "1f", "2/3", "1/3", 0.5], ["O", "6l", 0.0079, 0.3901, 0.6963]], "relaxed_in": "r²SCAN", "starting_structure": "a calculated one from the Alexandria database"}, "values": {"plasma_frequency_eV": 1.19, "rms_fermi_velocity_1e5_m_per_s": 1.51, "resistivity_times_mean_free_path_1e-16_ohm_m2": 67.1, "lowest_plasma_frequency_eV": 0.51, "highest_plasma_frequency_eV": 1.41, "resistivity_times_mean_free_path_along_best_axis_1e-16_ohm_m2": 47.5, "resistivity_times_mean_free_path_along_worst_axis_1e-16_ohm_m2": 387, "spin_polarisation_of_current_percent": -45}, "ground_state": {"method": "r²SCAN", "program": "dft", "energy_above_hull_meV_per_atom": 130, "magnetic_order": "ferromagnetic", "kind_of_order_is_decided_in_this_method": false}, "notes_on_the_results": {"notes": ["The plasma frequency is 1.41 eV in the ab plane and 0.51 along c, with a root mean square of 1.19.", "The resistivity times λ is 47.5 × 10⁻¹⁶ Ω m² in the ab plane and 387 along c, with a harmonic mean of 67.1.", "The mean plasma frequency is 0.63 eV for the majority spin and 1.01 eV for the minority spin, which add in squares. In these sums the two spins have 0.32 and 0.07 states per eV and atom, with root-mean-square velocities of 0.87 and 3.05 × 10⁵ m/s. With one relaxation time, the current's spin polarisation is 45%, in favour of the minority spin.", "The remaining notes are on the crystal's structure and ground state.", "The magnetic order is undecided, since no order with opposed spins was tried."]}, "run_times": {"this_property": ["r²SCAN single point with band energies, 5 runs (9 atoms, 9×9×9 k-mesh, spin-polarised): from 19 s (bands at 81 k-points) to 43 s (bands at 320 k-points) on 16 vCPUs (AMD EPYC), summing to 2.5 min.", "BoltzTraP2, band interpolation and Boltzmann transport, 3 runs (9 atoms, 2 bands): from 3 s (81 irreducible k-points) to 3 s (465 irreducible k-points) on 4 vCPUs (AMD EPYC), summing to 9 s.", "Together these used 40 vCPU-minutes."]}}